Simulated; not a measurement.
{"formula": "LaVO4", "space_group": "I4_1/amd", "property": "point defect", "of": {"defect": "interstitial H"}, "method": {"name": "HSE06 supercell at one k-point, with the atoms held where r²SCAN left them after a search in PBEsol, and corrected for its size", "program": "VASP 6.6.1, with our DFT code for the band gap and the permittivities, and pydefect 0.10.1 for the correction", "known_error": "This sort of defect wasn't checked systematically, but donors' levels deeper than 0.1 eV were 0.3 eV from measured ones on average, and anion vacancies' 0.5 eV."}, "notes": ["Charges from +1 to −1 were calculated, in a supercell of 48 atoms whose images lie 9.9 Å apart. There, at one mean-value k-point, away from Γ, VASP relaxed ten defect structures with PBEsol, and then, with r²SCAN, the best at each charge that the defect held. A relaxation stops, often at its first step in the second functional, once it is predicted to gain under 4 meV more in the first or 8 meV in the second, and that gain is counted. One that runs out of steps may have up to 50 meV left. The size correction (after Kumagai and Oba) uses a static permittivity of 10.5 to 14.9 by axis.", "Only its likeliest places were calculated, so a lower one may have been missed. Only the nearest neighbours are listed, so longer bonds may be left out.", "In such a compound of V, HSE06's gap may be too wide as well as too narrow, and the levels' depths err with it.", "The remaining notes are on the crystal's structure and ground state.", "In our tests on thirteen oxides of pentavalent V, the gap in r²SCAN was from 13% narrower than the measured one to 30% wider, and more often wider."], "structure": {"origin_choice": 2, "cell": {"a": 7.468, "c": 6.543}, "sites": [["La", "4a", 0, 0.75, 0.125], ["V", "4b", 0, 0.25, 0.375], ["O", "16h", 0, 0.0731, 0.2088]], "relaxed_in": "r²SCAN", "starting_structure": "a calculated one from the Materials Project"}, "values": {"host_band_gap_eV": 4.58, "stable_charges": [1, 0], "transition_levels": [{"charges": "+1/0", "above_valence_band_eV": 3.2, "below_conduction_band_eV": 1.39}]}, "ground_state": {"method": "r²SCAN", "program": "our DFT code", "energy_above_hull_meV_per_atom": 0, "magnetic_order": "none"}, "notes_on_the_results": {"notes": ["VASP then ran HSE06 on two of the defect's structures and on the perfect cell, with the atoms held. Those are the states that were stable in r²SCAN or might become so, and the hybrid hasn't tested any other charge. The valence-band top is the perfect cell's highest level, moved by r²SCAN's step from its k-point to the true top, and the gap of 4.6 eV is HSE06's by our DFT code.", "As the Fermi level rises through the gap, the defect's charge goes from +1 to 0. (+1/0) lies 3.20 eV above the valence-band top and 1.39 eV below the conduction-band bottom. No negative state was found to be stable in the gap.", "Counting from the valence-band top, the study from r²SCAN's energies, in the same gap, has (+1/0) at 3.55 eV.", "At a charge of +1, it has 1 O at 1.01 Å. At a charge of 0, with one unpaired electron and 91% of the atoms' spin on one V, it has 1 O at 0.99 Å."]}, "run_times": {"this_property": ["Our DFT code, r²SCAN single point (12 atoms, 45 k-points): 4 s on 4 vCPUs (AMD EPYC).", "Our DFT code, HSE06 single point with band energies (12 atoms, 3×3×3 k-mesh, bands at 1 k-point): 13 s on 16 vCPUs (AMD EPYC).", "Our DFT code, r²SCAN single point with band energies (12 atoms, 5×5×5 k-mesh, bands at 4 k-points): 5 s on 4 vCPUs (AMD EPYC).", "Our DFT code, r²SCAN DFPT Γ-point phonons, permittivity and Born charges with their ground state (12 atoms, 45 k-points, 45-point k-mesh for the density and further k-points of its own for the field's response): 10 s on 16 vCPUs (AMD EPYC).", "pydefect, finite-size charge corrections, 11 runs: 2 to 3 s each on 4 vCPUs, summing to 24 s.", "Its runs, timed or not, include those on the perfect crystal, and the semilocal search for the defect's structures."]}}